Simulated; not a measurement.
{"formula": "Ac6TcO12", "space_group": "R-3", "property": "Bader charges", "method": {"name": "r²SCAN, with Bader's analysis of the density", "program": "our DFT code", "known_error": "In our tests on over 100 crystals, our DFT code's and VASP's mean charges of an element differed by 0.01 e in the median, and by about 0.3 e at most, in perchlorates, where our DFT code's match a calculation with all the electrons."}, "notes": ["Sites are numbered by element in the order of the structure's list, and are given only where an element's atoms differ by 0.05 e or more.", "A Bader charge is not an oxidation state: in a salt it's usually smaller, and in an alloy it also counts how the atoms share the space.", "Our own script averages the atoms' charges, and gives any maximum of the density on a bond between two like atoms of a non-metal or metalloid to those atoms.", "The values leave out spin–orbit coupling.", "The remaining notes are on the crystal's structure and ground state.", "r²SCAN can choose the wrong magnetic order, or give one to a crystal that really has none."], "caution": "The crystal's structure or ground state is in some doubt; see the notes after the results.", "values": {"mean_charges_e": {"Ac": 2.25, "Tc": 2.53, "O": -1.34}, "charges_of_unlike_sites_e": {"O1": -1.22, "O2": -1.46}, "mean_basin_volumes_Å3": {"Ac": 22.4, "Tc": 9.6, "O": 15.8}}, "structure": {"cell": {"a": 10.623, "c": 10.237}, "sites": [["Ac", "18f", 0.0502, 0.2562, 0.6512], ["Tc", "3a", 0, 0, 0], ["O", "18f", 0.0396, 0.1711, 0.8974], ["O", "18f", 0.0409, 0.2291, 0.4064]], "relaxed_in": "r²SCAN", "starting_structure": "a calculated one from the Alexandria database"}, "ground_state": {"method": "r²SCAN", "program": "our DFT code", "energy_above_hull_meV_per_atom": 28, "magnetic_order": "ferromagnetic", "kind_of_order_is_decided_in_this_method": false}, "notes_on_the_results": {"notes": ["The remaining notes are on the crystal's structure and ground state.", "The magnetic order is undecided, since the lowest states are too close to rank with confidence. The spins lie 7.0 Å or more apart and hardly couple, so they would be paramagnetic at all but the lowest temperatures.", "The gap depends on the order: in r²SCAN and on the same k-points, another state, with opposed spins and no net moment, has a gap that is 0.07 eV wider.", "Without a U, the gap in r²SCAN of a compound with moments on an open d shell can be several times too narrow."]}, "run_times": {"this_property": ["Our DFT code, r²SCAN single point with Bader charges (19 atoms, 128 k-points, spin-polarised): 40 s on 16 vCPUs (Intel Xeon)."]}}